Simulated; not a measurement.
{"formula": "CaIn2S4", "space_group": "Cccm", "property": "point defect", "of": {"defect": "Li on Ca's site"}, "method": {"name": "DD-RSH-CAM supercell at one k-point, with the atoms held where r²SCAN left them after a search in PBEsol, and corrected for its size", "program": "VASP 6.6.1, with our DFT code for the band gap and the permittivities, and pydefect 0.10.1 for the correction", "known_error": "Four deep acceptors' levels were 0.4 to 1.2 eV deeper than measured."}, "notes": ["Charges from +3 to −1 were calculated, in a supercell of 56 atoms whose images lie 12.1 Å apart. There, at one mean-value k-point, away from Γ, VASP relaxed 18 defect structures with PBEsol, and then, with r²SCAN, the best at each charge that the defect held. A relaxation stops, often at its first step in the second functional, once it is predicted to gain under 4 meV more in the first or 8 meV in the second, and that gain is counted. One that runs out of steps may have up to 50 meV left. The size correction (after Kumagai and Oba) uses a static permittivity of 10.2 to 14.9 by axis.", "Only the nearest neighbours are listed, so longer bonds may be left out.", "The remaining notes are on the crystal's structure and ground state.", "The gap in r²SCAN is typically 20 to 30% too narrow, by our tests."], "values": {"host_band_gap_eV": 3.59, "stable_charges": [0, -1], "further_charges_may_be_stable": true, "transition_levels": [{"charges": "0/-1", "above_valence_band_eV": 0.56, "below_conduction_band_eV": 3.03}]}, "structure": {"cell": {"a": 6.544, "b": 10.208, "c": 10.259}, "sites": [["Ca", "4a", 0, 0, 0.25], ["In", "8l", 0.0036, 0.2813, 0], ["S", "8k", 0.25, 0.25, 0.1818], ["S", "8l", 0.2117, 0.9292, 0]], "relaxed_in": "r²SCAN", "starting_structure": "a calculated one from the Open Quantum Materials Database"}, "ground_state": {"method": "r²SCAN", "program": "our DFT code", "energy_above_hull_meV_per_atom": 41, "magnetic_order": "none"}, "notes_on_the_results": {"notes": ["VASP then ran DD-RSH-CAM on two of the defect's structures and on the perfect cell, with the atoms held. Those are the states that were stable in r²SCAN or might become so, and the hybrid hasn't tested any other charge. The valence-band top is the perfect cell's highest level, moved by r²SCAN's step from its k-point to the true top, and the gap of 3.6 eV is DD-RSH-CAM's by our DFT code. DD-RSH-CAM's share of exact exchange falls from 100% at short range to 18% at long range, which is the inverse of the crystal's electronic permittivity, and is half way between at 0.4 Å.", "As the Fermi level rises through the gap, the defect's charge goes from 0 to −1. (0/−1) lies 0.56 eV above the valence-band top and 3.03 eV below the conduction-band bottom. No positive state was found to be stable in the gap (but no starting structure put a second hole into the first one's distortion).", "Counting from the valence-band top, the study from r²SCAN's energies, in HSE06's gap of 3.1 eV, has (0/−1) at 0.52 eV. That puts (0/−1) 2.59 eV below HSE06's conduction-band bottom. That study's energy at a charge of 0 isn't plain r²SCAN's, whose self-interaction tends to spread a carrier. The trapped hole's energy is taken from its orbital, as calculated in the same structure without that carrier.", "At a charge of −1, it has 4 S at 2.62 to 2.72 Å, where Ca had 8 S at 3.00 to 3.11 Å (of which 4 S are now 3.73 to 3.99 Å away), and lies 1.1 Å off the site. At a charge of 0, with one unpaired electron and 83% of the atoms' spin on two S, it has 4 S at 2.62 to 2.68 Å, where Ca had 8 S at 3.00 to 3.11 Å (of which 4 S are now 3.67 to 4.28 Å away), and lies 1.2 Å off the site.", "With self-interaction taken out, the study in r²SCAN traps a hole 0.52 eV from the valence-band top, at a charge of 0. Methods can differ by half an eV or more on such a carrier, even on one structure."]}, "run_times": {"this_property": ["Our DFT code, r²SCAN DFPT permittivity and Born charges with their ground state (14 atoms, 48 k-points, further k-points of its own for the field's response): 19 s on 16 vCPUs (AMD EPYC).", "Our DFT code, RPA@r²SCAN dielectric matrix at one q-point with its ground state (14 atoms, 3 k-points, 1,429 empty bands, 150 eV screening cutoff): 50 s on 16 vCPUs (Intel Xeon).", "Our DFT code, DD-RSH-CAM single point (14 atoms, 32 k-points): 80 s on 16 vCPUs (Intel Xeon).", "Our DFT code, DD-RSH-CAM's screened stand-in single point with band energies (14 atoms, 32 k-points, bands at 4 k-points): 1.7 min on 16 vCPUs (Intel Xeon).", "Our DFT code, r²SCAN single point (14 atoms, 32 k-points): 16 s on 4 vCPUs (Intel Xeon).", "Our DFT code, HSE06 single point with band energies (14 atoms, 32 k-points, bands at 4 k-points): 4.3 min on 16 vCPUs (Intel Xeon).", "Our DFT code, r²SCAN single point with band energies (14 atoms, 75 k-points, bands at 4 k-points): 28 s on 4 vCPUs (Intel Xeon).", "Our DFT code, r²SCAN DFPT Γ-point phonons, permittivity and Born charges with their ground state (14 atoms, 48 k-points, further k-points of its own for the field's response): 32 s on 16 vCPUs (AMD EPYC).", "pydefect, finite-size charge corrections, 32 runs: 2 to 4 s each on 4 vCPUs, summing to 81 s.", "Its runs, timed or not, include those on the perfect crystal, and the semilocal search for the defect's structures."]}}